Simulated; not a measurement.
{"defect": "N in place of C", "place": "6.4 Å into the 4H-SiC from interface 1, the Si face, (0001), of 4H-SiC under SiO₂", "stack": "SiO₂ on the polar faces of 4H-SiC", "series": ["N on the C site of 4H-SiC in a stack of SiO₂ on the polar faces of 4H-SiC, by its depth at interface 1, the Si face, (0001), of 4H-SiC under SiO₂"], "model": "The clean cell has 282 atoms and is 11.1 × 11.1 Å in the plane. It repeats 15 Å of 4H-SiC and 11 Å of amorphous SiO₂, with no vacuum. In the plane the 4H-SiC has r²SCAN's lattice constant (a = 3.078 Å). The film is one small, fully bonded network of about 2.2 g/cm³, which stands in for the glass. Interface 1 has 11 Si–O bonds to the film, with one C adatom on three Si. Interface 2 has eight C–Si and three C–O bonds to the film. The cell is one of 48 networks that were annealed by switching bonds under a model of springs, with eight H atoms on chosen sorts of site. The learned potential PET-MAD relaxed the lowest, and r²SCAN chose among eight for a low energy, a clean gap, a small field in the channel and a usual density. The cell was aged until 47 anneals and pushes with PET-MAD proposed nothing that r²SCAN put 0.01 eV lower. r²SCAN then relaxed its atoms and its period. A real interface has many local structures, and this is only one.", "method": "Plane-wave PAW DFT in our DFT code, with waves that fade out about a cutoff of 510 eV and end at 561, the one k-point (¼, ¼, ¼) and 0.01 eV of Gaussian smearing. The meta-GGA r²SCAN and the screened hybrid HSE06 each relaxed all the atoms, at a fixed lattice. The learned potential PET-MAD, which knows no charge, relaxed 50 starts near this site and proposed 8 forms. Rough neutral single points, and then the relaxed states' orbitals, suggested which charges could be stable with the Fermi level between about -0.2 and 3.4 eV on HSE06's scale below. No charge past ±4 was tried, nor past ±2 in a cell that differs from the clean one only by an O atom or an added H. r²SCAN relaxed the likeliest forms, and some that were built by rule, with the charge +1, 0 or −1. In each charge that it held, it also relaxed any new form among the lowest two that another learned potential found from those forms and 32 or more distortions. That search had two rounds, whose starts and forms are counted together, repeats included. The second had more and other distortions, and handed up to twice as many forms to r²SCAN. HSE06 relaxed the lowest of them and further starts, with the charge +1, 0 or −1. Each charge's lowest state was then solved again, in every functional, with a free spin and a search for lower electronic states. A charge counts only if it stays at the defect. Its periodic images are removed by this study's own solution of Komsa and Pasquarello's model, with a Gaussian charge and a fitted dipole between layers of calculated permittivity, lined up at the far atoms. As a check, HSE06 relaxed each state again in a cell of twice the area, without that search. A layer's band edges are calculated apart, in the same functional on a k-mesh, and lined up by the potential at its inner atoms. They are the bulk material's, and lack a thin layer's confinement, though a monolayer's are those of the lone sheet. A crystal's have r²SCAN's shift from spin–orbit coupling, which nothing else has, and a glass's lie in the tails of its bands. No energy has vibrations or temperature.", "known_errors": "Against 10 measured levels of dangling bonds at Si and SiC under SiO₂, HSE06 was 0.58 eV off on average (28% of the gap). That failed our check, as it did no better between like cases than predicting no change. On Si its +1/0 levels were on average 0.31 eV too low (28%), and its 0/−1 levels 0.13 eV too high (12%). On SiC those of a C adatom over a second-layer C, which may not be the measured centre, were 2.01 eV too high (62%). On the hollow site, which was tried afterwards, its +1/0 level was 0.43 eV too low (13%), and its 0/−1 level 0.92 eV too high (28%). Against 46 measured levels of main-group defects in bulk crystals, placed in the middle of such stacks' channels, HSE06 gave a value for 43, and was 0.13 eV off on average (7% of the gap). That missed our marks, but beat predicting no change between like cases. Against 24 measured levels of transition metals placed likewise, HSE06 was 0.18 eV off on average (13% of the gap). That passed our check. Against 9 measured levels in insulators, which are less surely assigned, HSE06 gave a value for 7, and was 0.54 eV off on average (8% of the insulator's calculated gap), mostly too low. That missed our marks, but beat predicting no change between like cases. Against 36 measured valence offsets at insulators, HSE06 was 0.73 eV off on average (36% of their size), mostly too low. That missed our marks, but beat predicting no change between like cases. HSE06's isotropic hyperfine couplings were a median of 22% from 9 measured ones. That missed our marks, but beat predicting no change between like cases. This stack's HSE06 barrier for holes from 4H-SiC into amorphous SiO₂, at its (0001) face, is 0.64 eV (23%) under the median of 4 laboratories' measurements, which span 1.1 eV. This stack's HSE06 barrier for electrons from the valence edge of 4H-SiC into amorphous SiO₂, at its (0001) face, is 0.72 eV (12%) under one laboratory's measurement. A 4×4 k-mesh moved r²SCAN's formation energies of seven defects by up to 0.03 eV (about 1%) in a stack on Si that is 12 Å wide, and a Si vacancy's by 0.18 eV (about 5%) in one of 11 Å. The search for forms had one round unless the method says two, and it can miss a lower one, above all in a glass. After one round, a harder search put some charge over 0.1 eV lower in r²SCAN in 18 of 70 random defects, by 0.55 eV on average (19% of those formation energies) and up to 1.3. After two, a third round did so in 8 of 50 others, by 0.47 eV on average (23% of those formation energies) and up to 1.0. A state with fewer than two unpaired electrons had our DFT code's light search for lower electronic states, and its standard one lowered none of 180 such states. In 139 defects, VASP's r²SCAN levels on the same structures differed by 0.02 eV on average (0.8% of the first layer's HSE06 gap).", "notes": ["None of the other charges that were tried gave HSE06 a deep level in that range. This cell can't show a shallow level."], "conventions": "Edges, levels and orbitals count from each functional's own valence edge of 4H-SiC, where that layer comes nearest to the defect. A formation energy has the Fermi level there, and exchanges atoms with N₂ molecules and graphite. A solid element has its r²SCAN structure, a dense k-mesh, and no spin unless it's Cr, Mn, Fe, Co or Ni. Atoms keep their numbers in the clean stack. The near atoms' places count from the defect's centre, with z across the layers. Each is at its periodic image nearest that, so a bond may cross the cell's edge. An IAO charge is an atom's charge in our DFT code's intrinsic atomic orbitals.", "the_site_in_the_clean_stack_in_HSE06": {"atoms": [{"atom": "C102", "bonds_angstrom": ["Si 1.882", "Si 1.886", "Si 1.887", "Si 1.895"], "bond_angles_degrees": [109.0, 109.1, 109.3, 109.6, 109.7, 110.1], "iao_charge": -1.05}]}, "band_edges_eV": {"HSE06": {"4H-SiC": {"valence": 0.0, "conduction": 3.13}, "amorphous SiO₂": {"valence": -2.08, "conduction": 5.39}}, "HISS": {"4H-SiC": {"valence": 0.0, "conduction": 3.67}, "amorphous SiO₂": {"valence": -2.46, "conduction": 6.08}}, "TASK": {"4H-SiC": {"valence": 0.0, "conduction": 2.96}, "amorphous SiO₂": {"valence": -1.91, "conduction": 6.59}}, "r²SCAN": {"4H-SiC": {"valence": 0.0, "conduction": 2.6}, "amorphous SiO₂": {"valence": -1.67, "conduction": 4.69}}, "G₀W₀ from HSE06, in the bulk crystal, on HSE06's scale, with no like correction to the defect's levels": {"known_error": "G₀W₀'s edges aren't shown to be better than the hybrids'. It has no vertex terms or vibrations, its gap of Si is 1.41 eV, or 26% over the 1.12 measured at room temperature, and a start from r²SCAN made seven crystals' gaps 6 to 15% narrower.", "4H-SiC": {"valence": -0.68, "conduction": 3.01}}}, "lowest held charges as the Fermi level rises through the gap of 4H-SiC": {"HSE06": ["+1"], "HISS": ["+1"], "TASK": ["+1"], "r²SCAN": ["+1"]}, "charge_states": [{"charge": "+1", "formation_energy_eV": {"HSE06": -2.56, "HISS": -2.96, "r²SCAN": -2.26}, "in_HSE06": {"net_spin_moment_mu_B": 0, "atoms": [{"atom": "N283", "bonds_angstrom": {"Si116": 1.9, "Si117": 1.905, "Si110": 1.909, "Si87": 1.924}, "bond_angles_degrees": [108.9, 109.1, 109.2, 109.6, 109.8, 110.2], "iao_charge": -0.91}], "new_bonds_angstrom": {"Si87–N283": 1.92, "Si110–N283": 1.91, "Si116–N283": 1.9, "Si117–N283": 1.9}, "largest_move_of_a_host_atom_angstrom": {"within 5 Å": 0.03, "beyond": 0.02}, "included_correction_for_periodic_images_eV": 0.09, "near_atoms_angstrom": {"N283": [0.0, 0.0, 0.0], "Si116": [-1.72, -0.5, 0.64], "Si117": [1.29, -1.25, 0.64], "Si110": [0.43, 1.74, 0.66], "Si87": [0.0, 0.0, -1.92], "C97": [2.11, 2.18, -0.03], "C104": [2.96, -0.73, 0.0], "C91": [-2.96, 0.74, 0.0], "C94": [-0.84, 2.93, 0.0], "C101": [0.84, -2.94, -0.02], "C131": [-1.69, -0.49, 2.5], "C96": [-2.11, -2.21, -0.01], "C69": [-0.43, -1.71, -2.51], "C62": [-1.27, 1.24, -2.5], "C64": [1.7, 0.48, -2.51], "C132": [1.27, -1.23, 2.52], "C125": [0.42, 1.71, 2.56]}}, "change of HSE06's formation energy in a cell of twice the area, eV": 0.01}], "to_add_to_HSE06's_formation_energies_eV": {"with C from 4H-SiC that is in equilibrium with the element Si": -0.55}, "charges_tried_and_not_held": {"HSE06": {"0": "an electron lay in the stack's own empty states, wholly or in part", "−1": "an electron lay in the stack's own empty states, wholly or in part"}, "r²SCAN": {"0": "an electron lay in the stack's own empty states, wholly or in part", "−1": "an electron lay in the stack's own empty states, wholly or in part"}}, "agreement_of_the_functionals": {"formation_energies_of_one_sign": "1 of 1"}, "run_times": ["r²SCAN relaxation in our DFT code, 7 runs (282 atoms): 48 to 138 s each on 16 vCPUs (AMD EPYC).", "search of the defect's forms with the learned potential PET-MAD, 2 runs (282 atoms): 325 to 572 s each on 16 vCPUs (AMD EPYC).", "r²SCAN single point with a search for lower states in our DFT code, 2 runs (282 atoms): 100 to 109 s each on 16 vCPUs (AMD EPYC).", "r²SCAN rough single points on the proposed forms in our DFT code (282 atoms): 95 s on 16 vCPUs (AMD EPYC).", "relaxations with a learned potential, and not DFT, 2 runs (282 atoms): 5 to 14 s each on one shared H100.", "HSE06 relaxation in our DFT code, 3 runs (282 atoms): 208 to 451 s each on 16 vCPUs (AMD EPYC).", "HSE06 single point with a search for lower states in our DFT code (282 atoms): 29 s on one H200.", "HSE06 relaxation in our DFT code, 2 runs (282 atoms): 18 to 19 s each on one H100.", "HSE06 single point with a search for lower states in our DFT code (282 atoms): 30 s on one H100.", "HISS single point with a search for lower states in our DFT code, 2 runs (282 atoms): 52 to 53 s each on one H200.", "TASK single point with a search for lower states in our DFT code, 2 runs (282 atoms): 84 to 85 s each on 16 vCPUs (AMD EPYC).", "HSE06 relaxation in our DFT code, 2 runs (564 atoms): 32 to 39 s each on one H200."]}